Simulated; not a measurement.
{"material": "TaPd₂ on Si(001)", "family": "metallic compounds on silicon and germanium", "design": {"semiconductor": "Si", "face": "(001)", "contact": "TaPd2"}, "name": "TaPd₂ on Si(001)", "semiconductor": "Si", "semiconductor_face": "(001)", "contact": "TaPd2", "contact_structure": "relaxed from COD 1523675", "contact_space_group": "Immm", "spin": "none, so any magnetic order is left out", "terminating_element": null, "segregated_element": null, "method": "Periodic cells of alternating semiconductor and contact, each with two interfaces and its own orientation of the contact, which takes the strain. The learned potential PET-MAD chose each cell's endings and arrangement. Our DFT code then relaxed all but the semiconductor's middle in r²SCAN (PAW, 480 eV). A barrier joins r²SCAN's Fermi level to the bulk's HSE06 band edges through the electrostatic potential in that middle, with spin–orbit coupling in the valence edge. It and the interface energy are means of the cell's two interfaces. The interface energy is against the bulk semiconductor and the strained contact, whose strain energy is the learned potential's, at the chemical potentials given, which are in the middle of any range that is left free, and against the pure element for any added atoms. That with no reservoir has each cell at the potentials that favour it least, of those that the two crystals allow. A relaxation has settled once its forces are under 0.12 eV/Å and the next step promises under 0.03 eV, or once they are under 0.35 eV/Å and two steps have gained under 0.03 eV.", "check_against_measurements": {"summary": "This method failed its comparison with measurements on such contacts. Against published barriers of 12 compound contacts on Si and Ge, half of them sputtered nitrides and most with one reading, it was 0.30 eV off (root mean square). The difference between two contacts was 0.36 eV off, which is worse than the 0.26 eV of predicting none, and had the right sign in only 7 of 18 pairs that differ by 0.2 eV or more. Three of the nitrides, including the worst miss, had an amorphous layer at the interface, which the calculation lacks, but it fails without them too. SiGe and interface energies are unchecked. So these values are this method's, and aren't known to be a real contact's.", "properties": {}}, "notes": ["every interface is clean and at 0 K; the search lets the outer 3 to 4 Å of each crystal mix, which for a reactive metal can take up most or all of the contact, as that may be only 11 Å thick", "the search is short and can miss the lowest arrangement, and the barriers have no image lowering or band bending", "the k-mesh is shifted to leave out the zone's centre, so states at a band's very edge aren't sampled; a negative barrier means that the Fermi level lies in the band, and its size is rough", "VASP supplied the band edges' small steps from the k-mesh to the true extrema, and the spin–orbit shift"], "caution": "Some of these results are doubtful; see the notes after them.", "electron_barrier_eV": 0.63, "hole_barrier_eV": 0.49, "hse06_band_gap_eV": 1.12, "interface_energy_J_per_m2": 0.06, "interface_energy_with_no_reservoir_J_per_m2": 0.72, "values_are": "means over the cells", "cells_without_a_result": 0, "barrier_standard_error_eV": 0.1, "barrier_standard_error_is": "from the 0.14 eV by which such a contact's cells usually scatter", "chemical_potentials_against_the_elements_eV": {"Si": 0.0, "Ta": -0.7, "Pd": -0.35}, "cells": [{"contact_face": "(001)", "contact_strains_percent": [0.4, 0.1], "area_angstrom2": 88.8, "formula": "Pd68Si96Ta24", "electron_barrier_eV": 0.72, "hole_barrier_eV": 0.4, "interface_energy_J_per_m2": 0.09, "k_mesh": [4, 2, 1], "largest_force_eV_per_angstrom": 0.075, "relaxation_settled": true, "thickest_mixed_layer_angstrom": 0.7, "contact_atoms": 92, "contact_atoms_over_3.6_angstrom_from_the_semiconductors": 56, "structure_from_the_learned_potential": {"lattice_angstrom": [[7.693, 0.0, 0.0], [0.0, 11.539, 0.0], [-0.007, 5.343, 36.932]], "species": ["Ta", "Ta", "Ta", "Ta", "Ta", "Ta", "Ta", "Ta", "Pd", "Pd", "Pd", "Pd", "Pd", "Pd", "Pd", "Pd", "Pd", "Pd", "Pd", "Pd", "Pd", "Pd", "Pd", "Pd", "Si", "Si", "Si", "Si", "Si", "Si", "Pd", "Pd", "Si", "Si", "Si", "Si", "Si", "Si", "Si", "Si", "Si", "Si", "Si", "Si", "Si", "Si", "Si", "Si", "Si", "Si", "Si", "Si", "Si", "Si", "Si", "Si", "Si", "Si", "Si", "Si", "Si", "Si", "Si", "Si", "Si", "Si", "Si", "Si", "Si", "Si", "Si", "Si", "Si", "Si", "Si", "Si", "Si", "Si", "Si", "Si", "Si", "Si", "Si", "Si", "Si", "Si", "Si", "Si", "Si", "Si", "Si", "Si", "Si", "Si", "Si", "Si", "Si", "Si", "Si", "Si", "Si", "Si", "Si", "Si", "Si", "Si", "Si", "Si", "Si", "Si", "Si", "Si", "Si", "Si", "Si", "Si", "Pd", "Pd", "Si", "Si", "Si", "Si", "Si", "Si", "Pd", "Pd", "Pd", "Pd", "Pd", "Pd", "Pd", "Pd", "Pd", "Pd", "Pd", "Pd", "Pd", "Pd", "Pd", "Pd", "Ta", "Ta", "Ta", "Ta", "Ta", "Ta", "Ta", "Ta", "Pd", "Pd", "Pd", "Pd", "Pd", "Pd", "Pd", "Pd", "Pd", "Pd", "Pd", "Pd", "Pd", "Pd", "Pd", "Pd", "Ta", "Ta", "Ta", "Ta", "Ta", "Ta", "Ta", "Ta", "Pd", "Pd", "Pd", "Pd", "Pd", "Pd", "Pd", "Pd", "Pd", "Pd", "Pd", "Pd", "Pd", "Pd", "Pd", "Pd"], "cartesian_positions_angstrom": [[5.767, 2.584, -14.296], [1.921, 2.583, -14.297], [5.769, 5.51, -14.328], [1.922, 5.51, -14.328], [1.921, -0.286, -14.203], [5.768, -0.287, -14.203], [5.768, 8.392, -14.23], [1.922, 8.393, -14.231], [3.845, 4.016, -12.986], [7.692, 4.016, -12.986], [7.695, 6.979, -12.918], [3.847, 6.978, -12.919], [7.692, 9.831, -12.806], [3.846, 9.832, -12.806], [3.845, 1.166, -12.801], [7.691, 1.166, -12.801], [1.924, 5.474, -11.568], [5.771, 5.474, -11.569], [1.928, 8.334, -11.269], [5.773, 8.334, -11.27], [1.922, 2.696, -11.236], [5.768, 2.696, -11.236], [5.766, -0.281, -11.18], [1.918, -0.281, -11.18], [7.694, 4.304, -10.652], [3.848, 4.304, -10.652], [7.698, 9.595, -10.38], [3.852, 9.598, -10.38], [3.846, 1.305, -10.346], [7.692, 1.308, -10.346], [7.694, 6.612, -9.96], [3.848, 6.611, -9.96], [1.93, 9.6, -8.92], [5.777, 9.599, -8.92], [1.926, 5.79, -8.823], [5.773, 5.79, -8.822], [5.768, 1.853, -8.896], [1.922, 1.853, -8.896], [1.926, 7.708, -7.472], [5.772, 7.707, -7.471], [5.77, 3.816, -7.512], [1.925, 3.817, -7.512], [5.774, -0.041, -7.496], [1.926, -0.041, -7.495], [3.85, -0.007, -6.13], [3.848, 3.837, -6.138], [3.846, 7.706, -6.108], [0.002, -0.007, -6.129], [-0.0, 3.837, -6.138], [0.004, 7.706, -6.108], [3.846, 1.923, -4.76], [3.846, 5.77, -4.76], [3.846, 9.616, -4.76], [0.0, 1.923, -4.76], [0.0, 5.77, -4.76], [0.0, 9.616, -4.76], [5.77, 9.616, -3.4], [5.77, 1.923, -3.4], [5.77, 5.77, -3.4], [1.923, 9.616, -3.4], [1.923, 1.923, -3.4], [1.923, 5.77, -3.4], [5.77, 11.539, -2.04], [5.77, 3.846, -2.04], [5.77, 7.693, -2.04], [1.923, 11.539, -2.04], [1.923, 3.846, -2.04], [1.923, 7.693, -2.04], [0.0, 7.693, -0.68], [0.0, 0.0, -0.68], [0.0, 3.846, -0.68], [3.846, 7.693, -0.68], [3.846, 0.0, -0.68], [3.846, 3.846, -0.68], [0.0, 9.616, 0.68], [0.0, 1.923, 0.68], [0.0, 5.77, 0.68], [3.846, 9.616, 0.68], [3.846, 1.923, 0.68], [3.846, 5.77, 0.68], [1.923, 5.77, 2.04], [1.923, 9.616, 2.04], [1.923, 1.923, 2.04], [5.77, 5.77, 2.04], [5.77, 9.616, 2.04], [5.77, 1.923, 2.04], [1.923, 7.693, 3.4], [1.923, 11.539, 3.4], [1.923, 3.846, 3.4], [5.77, 7.693, 3.4], [5.77, 11.539, 3.4], [5.77, 3.846, 3.4], [3.846, 3.846, 4.76], [3.846, 7.693, 4.76], [3.846, 0.0, 4.76], [0.0, 3.846, 4.76], [0.0, 7.693, 4.76], [0.0, 0.0, 4.76], [3.847, 5.756, 6.109], [3.844, 9.625, 6.137], [3.845, 1.929, 6.13], [7.693, 5.756, 6.108], [7.691, 9.625, 6.136], [7.692, 1.929, 6.127], [1.92, 1.961, 7.494], [5.77, 1.961, 7.494], [1.921, 9.644, 7.51], [5.768, 9.644, 7.51], [1.924, 5.752, 7.473], [5.771, 5.752, 7.473], [1.921, 0.066, 8.89], [5.767, 0.066, 8.89], [5.762, 7.671, 8.821], [1.916, 7.671, 8.821], [5.772, 3.858, 8.918], [1.925, 3.858, 8.918], [7.685, 6.842, 9.954], [3.838, 6.842, 9.955], [3.84, 0.61, 10.345], [7.686, 0.607, 10.345], [3.843, 3.844, 10.38], [7.689, 3.843, 10.38], [7.684, 9.147, 10.644], [3.838, 9.147, 10.644], [5.752, 2.191, 11.186], [1.905, 2.191, 11.186], [1.914, 10.758, 11.228], [5.76, 10.758, 11.228], [5.761, 5.112, 11.26], [1.914, 5.112, 11.259], [1.913, 7.976, 11.563], [5.76, 7.976, 11.562], [7.68, 0.742, 12.799], [3.834, 0.742, 12.799], [3.833, 3.618, 12.805], [7.681, 3.618, 12.806], [3.835, 6.469, 12.912], [7.682, 6.469, 12.912], [7.681, 9.43, 12.978], [3.835, 9.43, 12.978], [1.91, 5.05, 14.228], [5.757, 5.05, 14.228], [1.909, 2.19, 14.203], [5.755, 2.192, 14.203], [5.758, 7.932, 14.321], [1.912, 7.933, 14.322], [5.756, 10.859, 14.293], [1.91, 10.859, 14.292], [7.681, 0.761, 15.613], [3.835, 0.761, 15.613], [7.682, 3.627, 15.609], [3.835, 3.627, 15.609], [7.683, 6.492, 15.678], [3.836, 6.492, 15.678], [7.682, 9.394, 15.696], [3.836, 9.393, 15.696], [5.759, 2.196, 17.04], [1.913, 2.195, 17.04], [5.759, 5.052, 17.071], [1.913, 5.052, 17.071], [5.759, 7.939, 17.093], [1.913, 7.94, 17.093], [5.759, 10.858, 17.059], [1.913, 10.858, 17.059], [3.835, 3.624, 18.464], [7.682, 3.624, 18.464], [3.835, 6.492, 18.485], [7.682, 6.492, 18.485], [3.836, 9.393, 18.463], [7.682, 9.393, 18.463], [3.835, 0.755, 18.442], [7.682, 0.755, 18.442], [5.761, 2.201, 19.858], [1.915, 2.202, 19.858], [5.761, 5.058, 19.888], [1.915, 5.058, 19.888], [5.761, 7.934, 19.867], [1.915, 7.934, 19.867], [5.761, 10.853, 19.832], [1.914, 10.853, 19.832], [3.838, 3.627, 21.322], [7.684, 3.627, 21.322], [3.838, 6.492, 21.316], [7.684, 6.492, 21.316], [3.838, 9.4, 21.229], [7.684, 9.4, 21.229], [3.838, 0.761, 21.249], [7.685, 0.761, 21.249]]}, "structure_relaxed_in_r2scan": {"lattice_angstrom": [[7.693, 0.0, 0.0], [0.0, 11.539, 0.0], [-0.009, 5.37, 37.0]], "species": ["Ta", "Ta", "Ta", "Ta", "Ta", "Ta", "Ta", "Ta", "Pd", "Pd", "Pd", "Pd", "Pd", "Pd", "Pd", "Pd", "Pd", "Pd", "Pd", "Pd", "Pd", "Pd", "Pd", "Pd", "Si", "Si", "Si", "Si", "Si", "Si", "Pd", "Pd", "Si", "Si", "Si", "Si", "Si", "Si", "Si", "Si", "Si", "Si", "Si", "Si", "Si", "Si", "Si", "Si", "Si", "Si", "Si", "Si", "Si", "Si", "Si", "Si", "Si", "Si", "Si", "Si", "Si", "Si", "Si", "Si", "Si", "Si", "Si", "Si", "Si", "Si", "Si", "Si", "Si", "Si", "Si", "Si", "Si", "Si", "Si", "Si", "Si", "Si", "Si", "Si", "Si", "Si", "Si", "Si", "Si", "Si", "Si", "Si", "Si", "Si", "Si", "Si", "Si", "Si", "Si", "Si", "Si", "Si", "Si", "Si", "Si", "Si", "Si", "Si", "Si", "Si", "Si", "Si", "Si", "Si", "Si", "Si", "Pd", "Pd", "Si", "Si", "Si", "Si", "Si", "Si", "Pd", "Pd", "Pd", "Pd", "Pd", "Pd", "Pd", "Pd", "Pd", "Pd", "Pd", "Pd", "Pd", "Pd", "Pd", "Pd", "Ta", "Ta", "Ta", "Ta", "Ta", "Ta", "Ta", "Ta", "Pd", "Pd", "Pd", "Pd", "Pd", "Pd", "Pd", "Pd", "Pd", "Pd", "Pd", "Pd", "Pd", "Pd", "Pd", "Pd", "Ta", "Ta", "Ta", "Ta", "Ta", "Ta", "Ta", "Ta", "Pd", "Pd", "Pd", "Pd", "Pd", "Pd", "Pd", "Pd", "Pd", "Pd", "Pd", "Pd", "Pd", "Pd", "Pd", "Pd"], "cartesian_positions_angstrom": [[5.77, 2.564, -14.346], [1.924, 2.562, -14.346], [5.77, 5.486, -14.365], [1.924, 5.486, -14.365], [1.924, -0.279, -14.255], [5.77, -0.279, -14.255], [5.77, 8.383, -14.254], [1.924, 8.384, -14.254], [3.847, 3.994, -13.042], [7.694, 3.994, -13.042], [7.694, 6.978, -12.932], [3.846, 6.978, -12.932], [7.693, 9.8, -12.858], [3.847, 9.8, -12.858], [3.847, 1.179, -12.854], [7.693, 1.18, -12.855], [1.924, 5.428, -11.639], [5.77, 5.428, -11.64], [1.923, 8.346, -11.278], [5.769, 8.345, -11.278], [1.924, 2.654, -11.224], [5.77, 2.655, -11.223], [5.77, -0.276, -11.351], [1.924, -0.276, -11.351], [7.693, 4.232, -10.732], [3.847, 4.232, -10.732], [7.693, 9.739, -10.397], [3.846, 9.74, -10.397], [3.847, 1.145, -10.36], [7.693, 1.146, -10.361], [7.693, 6.47, -10.003], [3.847, 6.47, -10.003], [1.923, 9.573, -8.933], [5.77, 9.573, -8.933], [1.923, 5.807, -8.793], [5.77, 5.807, -8.792], [5.77, 1.865, -8.906], [1.923, 1.865, -8.906], [1.923, 7.719, -7.443], [5.769, 7.719, -7.443], [5.769, 3.822, -7.507], [1.923, 3.822, -7.508], [5.77, -0.05, -7.523], [1.924, -0.05, -7.523], [3.847, -0.008, -6.142], [3.846, 3.84, -6.133], [3.846, 7.706, -6.095], [0.0, -0.008, -6.142], [0.0, 3.84, -6.133], [-0.0, 7.706, -6.095], [3.846, 1.923, -4.76], [3.846, 5.77, -4.76], [3.846, 9.616, -4.76], [0.0, 1.923, -4.76], [0.0, 5.77, -4.76], [0.0, 9.616, -4.76], [5.77, 9.616, -3.4], [5.77, 1.923, -3.4], [5.77, 5.77, -3.4], [1.923, 9.616, -3.4], [1.923, 1.923, -3.4], [1.923, 5.77, -3.4], [5.77, 11.539, -2.04], [5.77, 3.846, -2.04], [5.77, 7.693, -2.04], [1.923, 11.539, -2.04], [1.923, 3.846, -2.04], [1.923, 7.693, -2.04], [0.0, 7.693, -0.68], [0.0, 0.0, -0.68], [0.0, 3.846, -0.68], [3.846, 7.693, -0.68], [3.846, 0.0, -0.68], [3.846, 3.846, -0.68], [0.0, 9.616, 0.68], [0.0, 1.923, 0.68], [0.0, 5.77, 0.68], [3.846, 9.616, 0.68], [3.846, 1.923, 0.68], [3.846, 5.77, 0.68], [1.923, 5.77, 2.04], [1.923, 9.616, 2.04], [1.923, 1.923, 2.04], [5.77, 5.77, 2.04], [5.77, 9.616, 2.04], [5.77, 1.923, 2.04], [1.923, 7.693, 3.4], [1.923, 11.539, 3.4], [1.923, 3.846, 3.4], [5.77, 7.693, 3.4], [5.77, 11.539, 3.4], [5.77, 3.846, 3.4], [3.846, 3.846, 4.76], [3.846, 7.693, 4.76], [3.846, 0.0, 4.76], [0.0, 3.846, 4.76], [0.0, 7.693, 4.76], [0.0, 0.0, 4.76], [3.845, 5.756, 6.092], [3.844, 9.621, 6.131], [3.844, 1.93, 6.14], [7.691, 5.756, 6.092], [7.69, 9.621, 6.131], [7.69, 1.93, 6.14], [1.92, 1.971, 7.519], [5.766, 1.971, 7.519], [1.921, 9.638, 7.504], [5.767, 9.638, 7.504], [1.922, 5.742, 7.439], [5.768, 5.742, 7.439], [1.919, 0.056, 8.901], [5.766, 0.055, 8.9], [5.764, 7.653, 8.789], [1.918, 7.654, 8.788], [5.764, 3.887, 8.924], [1.918, 3.887, 8.924], [7.687, 6.97, 9.988], [3.84, 6.97, 9.988], [3.84, 0.768, 10.35], [7.687, 0.768, 10.35], [3.84, 3.691, 10.385], [7.687, 3.69, 10.385], [7.686, 9.209, 10.718], [3.839, 9.209, 10.718], [5.762, 2.173, 11.351], [1.916, 2.173, 11.351], [1.916, 10.786, 11.212], [5.762, 10.786, 11.212], [5.762, 5.092, 11.264], [1.916, 5.092, 11.264], [1.916, 8.012, 11.624], [5.763, 8.012, 11.623], [7.685, 0.716, 12.844], [3.838, 0.716, 12.844], [3.838, 3.639, 12.846], [7.686, 3.639, 12.846], [3.839, 6.46, 12.916], [7.685, 6.46, 12.916], [7.685, 9.442, 13.028], [3.839, 9.442, 13.028], [1.915, 5.054, 14.239], [5.762, 5.053, 14.238], [1.915, 2.176, 14.243], [5.762, 2.177, 14.243], [5.762, 7.949, 14.35], [1.915, 7.95, 14.35], [5.762, 10.872, 14.332], [1.915, 10.872, 14.331], [7.684, 0.763, 15.648], [3.838, 0.763, 15.648], [7.685, 3.633, 15.63], [3.838, 3.634, 15.63], [7.685, 6.501, 15.682], [3.838, 6.501, 15.682], [7.684, 9.402, 15.725], [3.838, 9.402, 15.725], [5.761, 2.201, 17.086], [1.915, 2.201, 17.086], [5.761, 5.059, 17.094], [1.915, 5.06, 17.094], [5.761, 7.944, 17.124], [1.915, 7.944, 17.124], [5.761, 10.869, 17.096], [1.915, 10.869, 17.096], [3.838, 3.633, 18.492], [7.684, 3.633, 18.492], [3.838, 6.505, 18.502], [7.684, 6.505, 18.502], [3.838, 9.402, 18.492], [7.684, 9.402, 18.492], [3.838, 0.76, 18.481], [7.684, 0.76, 18.481], [5.761, 2.206, 19.89], [1.914, 2.207, 19.89], [5.761, 5.065, 19.898], [1.914, 5.065, 19.898], [5.761, 7.935, 19.888], [1.914, 7.935, 19.888], [5.761, 10.86, 19.86], [1.914, 10.86, 19.86], [3.838, 3.633, 21.356], [7.684, 3.633, 21.356], [3.838, 6.503, 21.337], [7.684, 6.503, 21.337], [3.837, 9.402, 21.26], [7.684, 9.402, 21.26], [3.837, 0.765, 21.301], [7.684, 0.765, 21.301]]}}, {"contact_face": "(001)", "contact_strains_percent": [6.5, -5.6], "area_angstrom2": 44.4, "formula": "Pd35Si48Ta12", "electron_barrier_eV": 0.54, "hole_barrier_eV": 0.57, "interface_energy_J_per_m2": 0.03, "rough_electron_barriers_at_the_semiconductors_upper_and_lower_faces_from_the_field_in_its_middle_eV": [0.43, 0.66], "depth_of_the_deepest_atom_whose_bonding_differs_from_the_bulks_angstrom": 5.5, "k_mesh": [6, 4, 1], "largest_force_eV_per_angstrom": 0.064, "relaxation_settled": true, "thickest_mixed_layer_angstrom": 3.3, "contact_atoms": 47, "contact_atoms_over_3.6_angstrom_from_the_semiconductors": 20, "structure_from_the_learned_potential": {"lattice_angstrom": [[3.846, 3.846, 0.0], [-7.693, 3.846, 0.0], [1.179, -2.123, 36.725]], "species": ["Ta", "Ta", "Ta", "Ta", "Pd", "Pd", "Pd", "Pd", "Si", "Si", "Pd", "Pd", "Si", "Pd", "Pd", "Pd", "Si", "Si", "Pd", "Si", "Si", "Si", "Si", "Si", "Si", "Si", "Si", "Si", "Si", "Si", "Si", "Si", "Si", "Si", "Si", "Si", "Si", "Si", "Si", "Si", "Si", "Si", "Si", "Si", "Si", "Si", "Si", "Si", "Si", "Si", "Si", "Si", "Si", "Si", "Si", "Si", "Si", "Si", "Pd", "Pd", "Pd", "Si", "Si", "Pd", "Pd", "Si", "Si", "Pd", "Pd", "Pd", "Pd", "Ta", "Ta", "Ta", "Ta", "Pd", "Pd", "Pd", "Pd", "Pd", "Pd", "Pd", "Pd", "Ta", "Ta", "Ta", "Ta", "Pd", "Pd", "Pd", "Pd", "Pd", "Pd", "Pd", "Pd"], "cartesian_positions_angstrom": [[-5.044, 6.398, -15.407], [-2.114, 3.599, -15.408], [-0.184, 5.518, -15.304], [-6.977, 4.486, -15.3], [0.231, 3.038, -13.936], [-1.685, 1.094, -13.908], [-2.638, 5.964, -13.825], [-4.55, 4.05, -13.784], [-2.242, 3.247, -12.849], [-4.929, 6.57, -12.805], [-0.259, 5.369, -12.482], [-7.019, 4.58, -12.426], [-5.383, 3.222, -11.495], [1.161, 3.315, -11.163], [-1.546, 3.565, -10.618], [-3.844, 6.632, -10.463], [-0.046, 1.455, -10.204], [0.077, 5.427, -10.122], [-4.073, 4.007, -9.595], [-5.707, 5.841, -9.0], [-2.084, 5.798, -8.973], [-1.893, 1.853, -8.753], [-5.76, 3.872, -7.547], [-1.946, 3.874, -7.499], [1.932, 3.768, -7.435], [-3.867, 3.844, -6.125], [3.867, 3.849, -6.124], [-0.011, 3.853, -6.122], [-3.846, 5.77, -4.76], [0.0, 1.923, -4.76], [0.0, 5.77, -4.76], [-1.923, 1.923, -3.4], [-1.923, 5.77, -3.4], [1.923, 1.923, -3.4], [-1.923, 3.846, -2.04], [-5.77, 3.846, -2.04], [1.923, 3.846, -2.04], [3.846, 3.846, -0.68], [0.0, 3.846, -0.68], [-3.846, 3.846, -0.68], [0.0, 1.923, 0.68], [0.0, 5.77, 0.68], [-3.846, 5.77, 0.68], [-1.923, 5.77, 2.04], [1.923, 1.923, 2.04], [-1.923, 1.923, 2.04], [-5.77, 3.846, 3.4], [1.923, 3.846, 3.4], [-1.923, 3.846, 3.4], [0.0, 3.846, 4.76], [-3.846, 3.846, 4.76], [0.0, 0.0, 4.76], [0.001, 5.809, 6.188], [-3.791, 5.765, 6.131], [-0.065, 1.901, 6.101], [1.987, 5.171, 7.524], [-5.787, 5.135, 7.208], [-1.987, 6.49, 7.51], [0.477, 3.29, 8.338], [-3.648, 2.344, 8.717], [-4.904, 6.058, 9.253], [-6.684, 4.32, 9.343], [-1.688, 3.733, 9.222], [-2.211, 5.962, 10.0], [-1.092, 1.353, 9.896], [-3.997, 4.079, 10.485], [1.055, 3.502, 10.663], [-6.235, 4.823, 11.642], [-3.384, 1.891, 11.613], [-1.432, 3.782, 11.644], [-4.305, 6.771, 11.763], [-0.997, 1.42, 13.065], [-1.873, 6.245, 13.057], [-3.827, 4.357, 13.14], [0.944, 3.333, 13.232], [-1.447, 3.849, 14.458], [-4.308, 6.728, 14.49], [-3.364, 1.927, 14.448], [-6.243, 4.786, 14.448], [-1.914, 6.24, 15.852], [-0.955, 1.447, 15.836], [-3.843, 4.318, 15.879], [0.973, 3.364, 15.915], [-6.246, 4.799, 17.239], [-1.44, 3.843, 17.254], [-4.318, 6.722, 17.26], [-3.363, 1.917, 17.249], [-1.911, 6.245, 18.642], [-0.967, 1.436, 18.599], [-3.837, 4.322, 18.61], [0.962, 3.357, 18.659], [-6.246, 4.8, 20.022], [-1.435, 3.85, 20.051], [-4.32, 6.722, 20.034], [-3.365, 1.912, 20.059]]}, "structure_relaxed_in_r2scan": {"lattice_angstrom": [[3.846, 3.846, 0.0], [-7.693, 3.846, 0.0], [1.205, -2.096, 36.738]], "species": ["Ta", "Ta", "Ta", "Ta", "Pd", "Pd", "Pd", "Pd", "Si", "Si", "Pd", "Pd", "Si", "Pd", "Pd", "Pd", "Si", "Si", "Pd", "Si", "Si", "Si", "Si", "Si", "Si", "Si", "Si", "Si", "Si", "Si", "Si", "Si", "Si", "Si", "Si", "Si", "Si", "Si", "Si", "Si", "Si", "Si", "Si", "Si", "Si", "Si", "Si", "Si", "Si", "Si", "Si", "Si", "Si", "Si", "Si", "Si", "Si", "Si", "Pd", "Pd", "Pd", "Si", "Si", "Pd", "Pd", "Si", "Si", "Pd", "Pd", "Pd", "Pd", "Ta", "Ta", "Ta", "Ta", "Pd", "Pd", "Pd", "Pd", "Pd", "Pd", "Pd", "Pd", "Ta", "Ta", "Ta", "Ta", "Pd", "Pd", "Pd", "Pd", "Pd", "Pd", "Pd", "Pd"], "cartesian_positions_angstrom": [[-5.074, 6.361, -15.421], [-2.142, 3.578, -15.411], [-0.199, 5.472, -15.311], [-7.027, 4.469, -15.312], [0.207, 3.013, -13.945], [-1.71, 1.062, -13.896], [-2.661, 5.942, -13.842], [-4.586, 4.026, -13.789], [-2.263, 3.234, -12.837], [-4.92, 6.557, -12.813], [-0.292, 5.358, -12.479], [-7.001, 4.574, -12.401], [-5.325, 3.26, -11.442], [1.2, 3.332, -11.16], [-1.53, 3.599, -10.623], [-3.802, 6.625, -10.474], [-0.034, 1.47, -10.193], [0.079, 5.449, -10.114], [-4.01, 4.073, -9.55], [-5.705, 5.853, -9.015], [-2.071, 5.79, -8.956], [-1.889, 1.862, -8.75], [-5.77, 3.866, -7.555], [-1.951, 3.867, -7.48], [1.945, 3.764, -7.436], [-3.88, 3.844, -6.118], [3.872, 3.851, -6.123], [-0.006, 3.852, -6.122], [-3.846, 5.77, -4.76], [0.0, 1.923, -4.76], [0.0, 5.77, -4.76], [-1.923, 1.923, -3.4], [-1.923, 5.77, -3.4], [1.923, 1.923, -3.4], [-1.923, 3.846, -2.04], [-5.77, 3.846, -2.04], [1.923, 3.846, -2.04], [3.846, 3.846, -0.68], [0.0, 3.846, -0.68], [-3.846, 3.846, -0.68], [0.0, 1.923, 0.68], [0.0, 5.77, 0.68], [-3.846, 5.77, 0.68], [-1.923, 5.77, 2.04], [1.923, 1.923, 2.04], [-1.923, 1.923, 2.04], [-5.77, 3.846, 3.4], [1.923, 3.846, 3.4], [-1.923, 3.846, 3.4], [0.0, 3.846, 4.76], [-3.846, 3.846, 4.76], [0.0, 0.0, 4.76], [-0.019, 5.811, 6.18], [-3.795, 5.764, 6.128], [-0.082, 1.908, 6.102], [1.978, 5.17, 7.53], [-5.788, 5.121, 7.204], [-1.985, 6.481, 7.491], [0.499, 3.277, 8.314], [-3.635, 2.372, 8.693], [-4.884, 6.077, 9.232], [-6.656, 4.3, 9.347], [-1.673, 3.693, 9.24], [-2.188, 5.933, 9.979], [-1.082, 1.326, 9.881], [-3.978, 4.108, 10.479], [1.058, 3.519, 10.652], [-6.27, 4.822, 11.651], [-3.39, 1.902, 11.611], [-1.421, 3.772, 11.668], [-4.314, 6.756, 11.765], [-1.002, 1.426, 13.095], [-1.863, 6.231, 13.09], [-3.841, 4.369, 13.159], [0.957, 3.321, 13.24], [-1.443, 3.849, 14.46], [-4.314, 6.726, 14.494], [-3.357, 1.923, 14.453], [-6.245, 4.782, 14.456], [-1.908, 6.238, 15.856], [-0.955, 1.448, 15.842], [-3.844, 4.323, 15.876], [0.972, 3.365, 15.905], [-6.244, 4.803, 17.254], [-1.435, 3.846, 17.262], [-4.316, 6.728, 17.271], [-3.36, 1.922, 17.252], [-1.911, 6.249, 18.651], [-0.967, 1.449, 18.617], [-3.828, 4.319, 18.628], [0.964, 3.364, 18.666], [-6.255, 4.798, 20.029], [-1.439, 3.85, 20.065], [-4.326, 6.722, 20.045], [-3.362, 1.904, 20.08]]}}], "notes_on_the_results": {"notes": ["in 1 of its 2 cells the two crystals have mixed, so the interface isn't abrupt: the barrier there is that of the mixed layer found, and not of the contact's own crystal and face, and the interface energy includes the heat of that reaction, as far as this thin cell and short search let it go", "the search could add or remove atoms at the chemical potentials given, as if from a reservoir, and the interface energy includes what that gained; had the two crystals been their only source, with pure elements left over, the same cells would give 0.72 J/m², or less if those elements reacted in turn"]}, "run_times": ["structure search with the learned potential PET-MAD, 4 runs (95 to 188 atoms): 531 to 838 s each on 16 vCPUs (AMD EPYC).", "r²SCAN relaxation in our DFT code, 2 runs (95 to 188 atoms): 118 to 252 s each on 16 vCPUs (AMD EPYC).", "r²SCAN single point in our DFT code (188 atoms): 995 s on 16 vCPUs (AMD EPYC).", "r²SCAN single point in our DFT code (95 atoms): 163 s on 16 vCPUs (AMD EPYC)."]}